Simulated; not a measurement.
{"formula": "BPSe4", "space_group": "I222", "property": "Bader charges", "method": {"name": "r²SCAN+rVV10, with Bader's analysis of the density", "program": "our DFT code", "known_error": "In our tests on over 100 crystals, our DFT code's and VASP's mean charges of an element differed by 0.01 e in the median, and by about 0.3 e at most, in perchlorates, where our DFT code's match a calculation with all the electrons."}, "notes": ["A Bader charge is not an oxidation state: in a salt it's usually smaller, and in an alloy it also counts how the atoms share the space.", "Our own script averages the atoms' charges, and gives any maximum of the density on a bond between two like atoms of a non-metal or metalloid to those atoms.", "The remaining notes are on the crystal's structure and ground state.", "The gap in r²SCAN+rVV10 is typically 20 to 30% too narrow, by our tests."], "structure": {"cell": {"a": 5.628, "b": 6.115, "c": 8.732}, "sites": [["B", "2a", 0, 0, 0], ["P", "2b", 0.5, 0, 0], ["Se", "8k", 0.2314, 0.1993, 0.1213]], "relaxed_in": "r²SCAN+rVV10", "starting_structure": "a calculated one from the Alexandria database"}, "values": {"mean_charges_e": {"B": 0.84, "P": 0.54, "Se": -0.35}, "mean_basin_volumes_Å3": {"B": 6.7, "P": 15.0, "Se": 32.1}}, "ground_state": {"method": "r²SCAN+rVV10", "program": "our DFT code", "energy_above_hull_meV_per_atom": 65, "magnetic_order": "none"}, "run_times": {"this_property": ["Our DFT code, r²SCAN+rVV10 single point with Bader charges (6 atoms, 288 k-points): 11 s on 4 vCPUs (AMD EPYC)."]}}